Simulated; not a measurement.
{"formula": "RhIn3", "space_group": "P4_2/mnm", "property": "vacancy", "of": {"defect": "Rh vacancy", "charge": 0}, "method": {"name": "r²SCAN supercell, relaxed in a fixed cell", "program": "dft", "known_error": "In 25 pure metals the vacancy's energy was 0.3 eV from the measured one on average and up to 1.1 eV off; no alloy or metallic compound was checked, and of magnetic compounds only two oxides, whose O vacancies were 0.3 and 0.9 eV too high."}, "notes": ["It is in a supercell of 48 atoms that repeats every 9.9 Å.", "In the compound the chemical potential of Rh is at most its element's, and wherever it is lower, the vacancy costs less by as much."], "caution": "The crystal's structure or ground state is in some doubt; see the notes after the results.", "values": {"formation_energy_with_its_atom_put_in_its_element_eV": 1.75, "the_same_with_no_atom_moved_eV": 2.18, "element_as": "fcc Rh (space group Fm-3m)", "change_of_net_moment_muB": 0.0}, "structure": {"cell": {"a": 7.027, "c": 7.19}, "sites": [["Rh", "4f", 0.1562, 0.1562, 0], ["In", "4c", 0, 0.5, 0], ["In", "8j", 0.3484, 0.3484, 0.258]], "relaxed_in": "r²SCAN", "starting_structure": "a calculated one from the Materials Project"}, "ground_state": {"method": "r²SCAN", "program": "dft", "energy_above_hull_meV_per_atom": 0, "magnetic_order": "none"}, "notes_on_the_results": {"notes": ["Relaxing moves the nearest atoms: 8 In by 0.10 Å inwards on average; 1 Rh by 0.01 Å inwards. The only distance that shortens by 0.4 Å or more, to under 3.6 Å, is In–In, from 3.71 to 3.28 Å.", "A learned potential (PET-OMat) gave DFT its first guess, and found no other low minimum by pushing the atoms around this vacancy.", "The remaining notes are on the crystal's structure and ground state.", "Learned potentials relaxed some other structures of this formula and put them higher, and DFT didn't calculate them, so one may still be lower."]}, "run_times": {"this_property": ["The learned potential PET-OMat, relaxations of a supercell with a vacancy (47 atoms, 1 defect position): 25 s on 16 vCPUs (Intel Xeon).", "r²SCAN relaxation in a fixed cell, 2 runs (18 k-points): 4.4 min (48 atoms, 4 steps) and 6.4 min (47 atoms, 7 steps) on 16 vCPUs (AMD EPYC).", "r²SCAN single point, 6 runs: from 37 s (16 atoms, 432 k-points) to 7.0 min (48 atoms, 144 k-points) on 16 vCPUs, summing to 20 min.", "r²SCAN single point (16 atoms, 54 k-points): 15 s on 4 vCPUs (AMD EPYC).", "Together these used 8.4 vCPU-hours.", "Its runs, timed or not, include those on the perfect crystal, but not any shared ones behind its element's energy."]}}